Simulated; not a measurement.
{"series": "Ions by the loss of OH from GeClₙ(OH)2, in the gas", "what_changes": "the number of Cl ligands, n", "about": "These values are gathered from the members' own records, and the series may have further members that aren't given here. A pair of members is compared in the methods that have both. The methods disagree on it if two put it in opposite orders, each by more than any stated margin, and it's otherwise too close to tell if one is within that margin. Signs are counted likewise. A percentage is null where the mean size is within the margin. Agreement between methods doesn't show that they're right.", "quantities": [{"quantity": "the threshold at 0 K of dissociative attachment, with the electron on what is lost, in eV", "methods_and_checks": ["A threshold is the least energy that an electron has to bring for the parts at rest, with no barrier or resonance calculated, and a negative one means that the step gives out energy. Single points in PySCF, in a triple-zeta basis with diffuse functions (quadruple zeta for CCSD(T)), on ωB97X-D3(BJ) structures, with a shared spin–orbit shift and, unless the value is vertical, zero-point energy. A member may never have been made. Each ion has the lowest form that any start reached. Other isomers weren't searched for, and may lie lower. Thresholds of attachment aren't checked against measurements."], "members": [{"member": "e⁻ + Ge(OH)2 → Ge(OH) + OH⁻", "ωB97M-V": 2.81, "PBE0-D3(BJ)": 2.83, "r²SCAN-D4": 2.85, "B2GP-PLYP-D3(BJ)": 2.79, "CCSD(T)": 2.79}, {"member": "e⁻ + GeCl(OH)2 → GeCl(OH) + OH⁻", "ωB97M-V": 0.3, "PBE0-D3(BJ)": 0.51, "r²SCAN-D4": 0.59, "B2GP-PLYP-D3(BJ)": 0.35, "CCSD(T)": 0.32}, {"member": "e⁻ + GeCl2(OH)2 → GeCl2(OH) + OH⁻", "ωB97M-V": 2.5, "PBE0-D3(BJ)": 2.5, "r²SCAN-D4": 2.44, "B2GP-PLYP-D3(BJ)": 2.51, "CCSD(T)": 2.6}], "agreement": {"margin": 0.05, "all methods": {"on_each_member's_sign": {"agree": 3, "disagree": 0}, "on_each_pair's_order": {"agree": 3, "disagree": 0}}, "PBE0-D3(BJ) against ωB97M-V": {"on_each_member's_sign": {"agree": 3, "disagree": 0}, "on_each_pair's_order": {"agree": 3, "disagree": 0}, "mean_difference": 0.0767, "mean_absolute_difference_as_percent_of_the_mean_size": 4.1, "mean_absolute_difference_in_changes_between_members_as_percent_of_their_mean_size": 8.4}, "r²SCAN-D4 against ωB97M-V": {"on_each_member's_sign": {"agree": 3, "disagree": 0}, "on_each_pair's_order": {"agree": 3, "disagree": 0}, "mean_difference": 0.09, "mean_absolute_difference_as_percent_of_the_mean_size": 7.0, "mean_absolute_difference_in_changes_between_members_as_percent_of_their_mean_size": 13.9}, "B2GP-PLYP-D3(BJ) against ωB97M-V": {"on_each_member's_sign": {"agree": 3, "disagree": 0}, "on_each_pair's_order": {"agree": 3, "disagree": 0}, "mean_difference": 0.0133, "mean_absolute_difference_as_percent_of_the_mean_size": 1.4, "mean_absolute_difference_in_changes_between_members_as_percent_of_their_mean_size": 2.8}, "CCSD(T) against ωB97M-V": {"on_each_member's_sign": {"agree": 3, "disagree": 0}, "on_each_pair's_order": {"agree": 3, "disagree": 0}, "mean_difference": 0.0333, "mean_absolute_difference_as_percent_of_the_mean_size": 2.5, "mean_absolute_difference_in_changes_between_members_as_percent_of_their_mean_size": 4.8}}}, {"quantity": "the threshold at 0 K of dissociative ionisation, in eV", "methods_and_checks": ["A threshold is the least energy that an electron has to bring for the parts at rest, with no barrier or resonance calculated, and a negative one means that the step gives out energy. Single points in PySCF, in a triple-zeta basis with diffuse functions (quadruple zeta for CCSD(T)), on ωB97X-D3(BJ) structures, with a shared spin–orbit shift and, unless the value is vertical, zero-point energy. A member may never have been made. Each ion has the lowest form that any start reached. Other isomers weren't searched for, and may lie lower. The check that follows covers only the members that are marked as within it. On 16 measured thresholds of dissociative ionisation (of halomethanes, three hydrides and three carbonyls), ωB97M-V is off by a mean of 0.25 eV (2.1%), which passes the limit of 3% that was set beforehand, as do its trends."], "members": [{"member": "e⁻ + Ge(OH)2 → Ge(OH)⁺ + OH + 2 e⁻", "ωB97M-V": 11.29, "PBE0-D3(BJ)": 11.32, "r²SCAN-D4": 11.43, "B2GP-PLYP-D3(BJ)": 11.35, "CCSD(T)": 11.44}, {"member": "e⁻ + GeCl(OH)2 → GeCl(OH)⁺ + OH + 2 e⁻", "ωB97M-V": 12.01, "PBE0-D3(BJ)": 11.97, "r²SCAN-D4": 12.03, "B2GP-PLYP-D3(BJ)": 12.04, "CCSD(T)": 12.14}, {"member": "e⁻ + GeCl2(OH)2 → GeCl2(OH)⁺ + OH + 2 e⁻", "ωB97M-V": 12.45, "PBE0-D3(BJ)": 12.36, "r²SCAN-D4": 12.4, "B2GP-PLYP-D3(BJ)": 12.46, "CCSD(T)": 12.57}], "agreement": {"margin": 0.05, "all methods": {"on_each_member's_sign": {"agree": 3, "disagree": 0}, "on_each_pair's_order": {"agree": 3, "disagree": 0}}, "PBE0-D3(BJ) against ωB97M-V": {"on_each_member's_sign": {"agree": 3, "disagree": 0}, "on_each_pair's_order": {"agree": 3, "disagree": 0}, "mean_difference": -0.0333, "mean_absolute_difference_as_percent_of_the_mean_size": 0.4, "mean_absolute_difference_in_changes_between_members_as_percent_of_their_mean_size": 10.3}, "r²SCAN-D4 against ωB97M-V": {"on_each_member's_sign": {"agree": 3, "disagree": 0}, "on_each_pair's_order": {"agree": 3, "disagree": 0}, "mean_difference": 0.0367, "mean_absolute_difference_as_percent_of_the_mean_size": 0.6, "mean_absolute_difference_in_changes_between_members_as_percent_of_their_mean_size": 16.4}, "B2GP-PLYP-D3(BJ) against ωB97M-V": {"on_each_member's_sign": {"agree": 3, "disagree": 0}, "on_each_pair's_order": {"agree": 3, "disagree": 0}, "mean_difference": 0.0333, "mean_absolute_difference_as_percent_of_the_mean_size": 0.3, "mean_absolute_difference_in_changes_between_members_as_percent_of_their_mean_size": 4.3}, "CCSD(T) against ωB97M-V": {"on_each_member's_sign": {"agree": 3, "disagree": 0}, "on_each_pair's_order": {"agree": 3, "disagree": 0}, "mean_difference": 0.133, "mean_absolute_difference_as_percent_of_the_mean_size": 1.1, "mean_absolute_difference_in_changes_between_members_as_percent_of_their_mean_size": 2.6}}}, {"quantity": "the threshold at 0 K of dissociative attachment, with the electron on what remains, in eV", "methods_and_checks": ["A threshold is the least energy that an electron has to bring for the parts at rest, with no barrier or resonance calculated, and a negative one means that the step gives out energy. Single points in PySCF, in a triple-zeta basis with diffuse functions (quadruple zeta for CCSD(T)), on ωB97X-D3(BJ) structures, with a shared spin–orbit shift and, unless the value is vertical, zero-point energy. A member may never have been made. Each ion has the lowest form that any start reached. Other isomers weren't searched for, and may lie lower. Thresholds of attachment aren't checked against measurements."], "members": [{"member": "e⁻ + Ge(OH)2 → Ge(OH)⁻ + OH", "ωB97M-V": 3.98, "PBE0-D3(BJ)": 3.74, "r²SCAN-D4": 3.72, "B2GP-PLYP-D3(BJ)": 3.99, "CCSD(T)": 3.96}, {"member": "e⁻ + GeCl(OH)2 → GeCl(OH)⁻ + OH", "ωB97M-V": 1.26, "PBE0-D3(BJ)": 1.27, "r²SCAN-D4": 1.34, "B2GP-PLYP-D3(BJ)": 1.34, "CCSD(T)": 1.34}, {"member": "e⁻ + GeCl2(OH)2 → GeCl2(OH)⁻ + OH", "ωB97M-V": 0.63, "PBE0-D3(BJ)": 0.67, "r²SCAN-D4": 0.67, "B2GP-PLYP-D3(BJ)": 0.76, "CCSD(T)": 0.84}], "agreement": {"margin": 0.05, "all methods": {"on_each_member's_sign": {"agree": 3, "disagree": 0}, "on_each_pair's_order": {"agree": 3, "disagree": 0}}, "PBE0-D3(BJ) against ωB97M-V": {"on_each_member's_sign": {"agree": 3, "disagree": 0}, "on_each_pair's_order": {"agree": 3, "disagree": 0}, "mean_difference": -0.0633, "mean_absolute_difference_as_percent_of_the_mean_size": 4.9, "mean_absolute_difference_in_changes_between_members_as_percent_of_their_mean_size": 8.4}, "r²SCAN-D4 against ωB97M-V": {"on_each_member's_sign": {"agree": 3, "disagree": 0}, "on_each_pair's_order": {"agree": 3, "disagree": 0}, "mean_difference": -0.0467, "mean_absolute_difference_as_percent_of_the_mean_size": 6.5, "mean_absolute_difference_in_changes_between_members_as_percent_of_their_mean_size": 10.1}, "B2GP-PLYP-D3(BJ) against ωB97M-V": {"on_each_member's_sign": {"agree": 3, "disagree": 0}, "on_each_pair's_order": {"agree": 3, "disagree": 0}, "mean_difference": 0.0733, "mean_absolute_difference_as_percent_of_the_mean_size": 3.7, "mean_absolute_difference_in_changes_between_members_as_percent_of_their_mean_size": 3.6}, "CCSD(T) against ωB97M-V": {"on_each_member's_sign": {"agree": 3, "disagree": 0}, "on_each_pair's_order": {"agree": 3, "disagree": 0}, "mean_difference": 0.09, "mean_absolute_difference_as_percent_of_the_mean_size": 5.3, "mean_absolute_difference_in_changes_between_members_as_percent_of_their_mean_size": 6.9}}}]}